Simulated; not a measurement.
{"what": "The passage of one Zn atom through monolayer 1T-PtSe₂ with no defect.", "series": ["Metals through monolayer 1T-PtSe₂ with no defect (the metal changes)", "Zn through openings in monolayer 1T-PtSe₂ (the opening changes)", "Zn through sheets with no defect (the sheet changes)"], "method": "Plane-wave PAW DFT in our DFT code, with a smooth cutoff about 570 eV, Gaussian smearing of 0.01 eV, a dipole correction and a search for lower electronic states at each minimum and top. Structures, and every value that names no other method, are from r²SCAN+rVV10 on Γ alone, at its own lattice constant. The values of HSE06+rVV10, rev-vdW-DF2, RPBE are single points at those structures, and not their own minima or saddles. HSE06's rVV10 has our DFT code's own fitted damping. RPBE has no dispersion. Each value under energies includes the change that r²SCAN+rVV10 gave on a Γ-centred 3×3 k-mesh. The periodic cell is neutral, with one guest, and the sheet free-standing, with no substrate, metal film or field. Energies are static, with no zero-point or thermal terms, and with collinear spin and no spin–orbit coupling.", "search": "The learned potential PET-MAD-S 1.6 proposed the structures: it dropped the atom on up to ten spots of each face (or of one, where they're alike) and put it at 16 random places in the sheet, all within 2.4 Å of the cell's middle, and relaxed 15 ways through, of which 3 had their minima relaxed in DFT. The minima and tops given here were then relaxed in r²SCAN+rVV10, with every atom free and the cell fixed, the tops by a climbing elastic band. The atom was also dropped on any of the usual sites that those lacked in r²SCAN+rVV10 itself. The path is the lowest over all those hops, which may be joined through copies by symmetry. Hops that looked far lower than the highest weren't climbed. No path was tried on which the atom stays behind in place of one of the sheet's, so a lower route may exist.", "lab_check": "The barriers are unchecked, as we found no measured one for a metal's passage through a known opening. Against related measurements, mostly on supported sheets or bulk crystals, r²SCAN+rVV10 missed two of our marks. Taking a top under the free atom's energy plus 0.3 eV as passable, it gave 4 of 5 reported outcomes (3 of them inferred with DFT's help), but not the only one that was blocked, Au at bilayer silica. For K on graphene it gave a binding 46% (0.46 eV) stronger, and a height just over 7% lower, than those on graphite, against marks of 25% and 7%. It met our marks on 6 bond lengths in graphene's holes (1.2% off on average; 4 are EXAFS fits of N-doped carbon powders) and on adatoms' sites and magnetism (5 of 6 right, but not Co's site).", "known_errors": "The search can miss a lower path or minimum. A second one, with other random starts and twice the effort, moved 5 of 58 random cases' barriers by over 0.1 eV: one down by 0.4 eV (53%), and four up by 8 to 14%. Another learned potential led DFT to a barrier over 0.1 eV lower in 2 of 27 (by 4 to 5%), and to such a deeper minimum in 1 of 28 (by 7% of its binding). Cells about twice as large moved 10 barriers by 0.05 eV on average (1.5% of their mean, but 45% of the smallest), and their binding energies by up to 7%, though the cases that depend most on the k-mesh weren't among them. In 4 cases VASP, on the same structures, differed by up to 0.02 eV in the barrier (at most 8%) and up to 0.13 eV in the binding energy (29% of that one).", "definitions": "A minimum counts if the guest has pulled none of the sheet's atoms from its place, or else only where no other was found. A landing is the lowest such one that an atom dropped from that side relaxed into, which can lie within the sheet, or at which the proposed paths stopped at over 1.8 Å from the middle on that side, if the way from there has the same top. A barrier is the path's top over that landing, so it leaves out the energy to get away again afterwards. The binding energy is the free atom's and the empty sheet's, less that of the deepest minimum that counts, which needn't lie on the path. A height is over the sheet's middle plane, as that lies about the atom. The solid metal is hcp Zn.", "doubts": ["Some of these results are doubtful; see the notes after them."], "empty_sheet": {"cell": "Pt16Se32", "unstrained_lattice_constant_A": 3.684, "faces_are_alike": true, "widest_straight_channel_radius_to_the_nuclei_A": 1.22, "cell_moment_muB": {"r²SCAN+rVV10": 0.0, "HSE06+rVV10": 0.0, "rev-vdW-DF2": 0.0, "RPBE": 0.0}, "highest_filled_and_lowest_empty_level_from_the_upper_vacuum_eV": {"r²SCAN+rVV10": [-5.87, -4.3], "HSE06+rVV10": [-6.06, -4.14]}}, "free_atom_moment_muB": {"r²SCAN+rVV10": 0.0, "HSE06+rVV10": 0.0, "rev-vdW-DF2": 0.0, "RPBE": 0.0}, "outcome": "A trap lies on the path, out of which the atom has to climb about 2.1 eV in r²SCAN+rVV10, more than the barrier from above.", "energies": {"barrier_from_above_eV": {"r²SCAN+rVV10": 1.45, "HSE06+rVV10": 1.62, "rev-vdW-DF2": 1.71, "RPBE": 1.79}, "binding_energy_eV": {"r²SCAN+rVV10": 0.89, "HSE06+rVV10": 0.6, "rev-vdW-DF2": 0.4, "RPBE": 0.03}, "top_over_the_free_atom_eV": {"r²SCAN+rVV10": 1.17, "HSE06+rVV10": 1.43, "rev-vdW-DF2": 1.73, "RPBE": 2.26}, "top_over_the_deepest_minimum_eV": {"r²SCAN+rVV10": 2.06, "HSE06+rVV10": 2.03, "rev-vdW-DF2": 2.13, "RPBE": 2.28}, "deepest_minimum_over_the_solid_metal_eV": {"r²SCAN+rVV10": 0.8}, "top_over_the_solid_metal_eV": {"r²SCAN+rVV10": 2.86}}, "landing_from_above": {"nearest_neighbours_A": {"Se": [2.55, 2.55, 2.55]}, "guest_hirshfeld_moment_muB": 0.0, "guest_bader_charge_e": 0.49, "largest_move_of_a_sheet_atom_A": 0.11, "cell_moment_muB": {"r²SCAN+rVV10": 0.0, "HSE06+rVV10": 0.0, "rev-vdW-DF2": 0.0, "RPBE": 0.0}, "highest_filled_and_lowest_empty_level_from_the_upper_vacuum_eV": {"r²SCAN+rVV10": [-5.28, -4.15], "HSE06+rVV10": [-5.39, -3.96]}}, "top_of_the_path": {"nearest_neighbours_A": {"Se": [2.34, 2.37, 2.54], "Pt": [2.35, 2.42, 2.57]}, "guest_hirshfeld_moment_muB": 0.01, "guest_bader_charge_e": 0.77, "sheet_bonds_opened": ["Pt–Se from 2.51 to 3.87 Å", "Pt–Se from 2.51 to 3.36 Å"], "largest_move_of_a_sheet_atom_A": 0.77, "cell_moment_muB": {"r²SCAN+rVV10": 0.0, "HSE06+rVV10": 0.0, "rev-vdW-DF2": 0.0, "RPBE": 0.0}, "highest_filled_and_lowest_empty_level_from_the_upper_vacuum_eV": {"r²SCAN+rVV10": [-5.17, -4.89], "HSE06+rVV10": [-5.38, -4.82]}, "energy_of_bending_the_sheet_alone_eV": 3.44}, "structures": {"about": "Cartesian positions in Å, from r²SCAN+rVV10, of the guest and of 24 of the sheet's atoms about its way.", "cell": [[14.737, 0.0, 0.0], [-7.368, 12.763, 0.0], [0.0, 0.0, 17.0]], "empty": ["Pt -0.92 1.60 0.00", "Se 0.92 0.53 1.33", "Se -0.92 -0.53 -1.33", "Pt -2.76 4.79 0.00", "Se -0.92 3.72 1.33", "Se -2.76 2.66 -1.33", "Pt 0.92 -1.60 0.00", "Se 2.76 -2.66 1.33", "Se 0.92 -3.72 -1.33", "Pt 2.76 1.60 0.00", "Se 4.61 0.53 1.33", "Se 2.76 -0.53 -1.32", "Pt 0.92 4.79 0.00", "Se 2.76 3.72 1.33", "Se 0.92 2.66 -1.33", "Pt 4.61 -1.60 0.00", "Se 4.61 2.66 -1.33", "Pt -4.61 1.60 0.00", "Se -2.76 0.53 1.33", "Se -4.61 -0.53 -1.33", "Pt -0.92 -4.79 0.00", "Pt -2.76 -1.60 0.00", "Se -0.92 -2.66 1.33", "Se -2.76 -3.72 -1.33"], "landing_from_above": ["Zn -0.92 -0.53 2.75", "Pt -0.92 1.60 0.07", "Se 0.96 0.55 1.41", "Se -0.92 -0.53 -1.25", "Pt -2.76 4.79 0.00", "Se -0.92 3.75 1.35", "Se -2.73 2.64 -1.31", "Pt 0.92 -1.60 0.07", "Se 2.78 -2.67 1.35", "Se 0.93 -3.68 -1.31", "Pt 2.79 1.61 -0.06", "Se 4.60 0.55 1.30", "Se 2.73 -0.55 -1.31", "Pt 0.92 4.79 0.00", "Se 2.78 3.71 1.30", "Se 0.89 2.64 -1.31", "Pt 4.61 -1.60 0.00", "Se 4.68 2.70 -1.39", "Pt -4.63 1.61 -0.06", "Se -2.80 0.55 1.41", "Se -4.57 -0.55 -1.31", "Pt -0.92 -4.81 -0.06", "Pt -2.77 -1.60 0.07", "Se -0.92 -2.70 1.41", "Se -2.77 -3.68 -1.31"], "top_of_the_path": ["Zn 0.83 0.87 -0.36", "Pt -1.34 1.76 -0.40", "Se 1.46 0.30 1.82", "Se -0.96 -0.58 -1.45", "Pt -2.86 4.85 -0.13", "Se -1.06 3.68 1.11", "Se -3.21 2.90 -1.66", "Pt 1.04 -1.65 0.12", "Se 2.84 -2.74 1.46", "Se 0.91 -3.67 -1.30", "Pt 3.09 1.52 0.22", "Se 4.86 0.41 1.58", "Se 2.96 -0.59 -1.21", "Pt 0.88 4.74 -0.09", "Se 2.74 3.72 1.30", "Se 0.64 2.81 -1.69", "Pt 4.72 -1.66 0.17", "Se 4.63 2.65 -1.28", "Pt -4.70 1.63 -0.09", "Se -2.80 0.63 1.18", "Se -4.62 -0.55 -1.34", "Pt -0.93 -4.76 0.02", "Pt -2.75 -1.58 0.00", "Se -0.90 -2.62 1.35", "Se -2.77 -3.72 -1.31"]}, "notes_on_the_results": {"doubts": ["The finer k-mesh moved r²SCAN+rVV10's binding energy from 1.17 to 0.89 eV, so it probably depends on the cell's size too."]}, "run_times": ["relaxation with r²SCAN+rVV10 in our DFT code (3 atoms): 9 s on 8 vCPUs (AMD EPYC).", "starting structures, relaxed by the learned potential PET-MAD-S 1.6 (48 atoms): 30 s on 4 vCPUs (AMD EPYC).", "r²SCAN+rVV10 relaxations in our DFT code, with searches for lower electronic states, 9 runs (48 to 49 atoms): 60 to 947 s each on 16 vCPUs (AMD EPYC, Intel Xeon).", "a search for resting places and paths, by the learned potential PET-MAD-S 1.6 (49 atoms): 625 s on 8 vCPUs (AMD EPYC).", "r²SCAN+rVV10 climbing elastic band in our DFT code, with a search for lower electronic states at its top, 6 runs (49 atoms): 554 to 1,821 s each on 16 vCPUs (AMD EPYC).", "single points in our DFT code, with searches for lower electronic states, by r²SCAN+rVV10, rev-vdW-DF2, RPBE, 5 runs (1 to 49 atoms): 36 to 769 s each on 16 vCPUs (AMD EPYC).", "HSE06+rVV10 single point in our DFT code, started from r²SCAN+rVV10's, with searches for lower electronic states, 4 runs (1 to 49 atoms): 15 to 46 s each on one H200.", "single points in our DFT code, with searches for lower electronic states, by r²SCAN+rVV10 (48 atoms): 124 s on 16 vCPUs (AMD EPYC).", "HSE06+rVV10 single point in our DFT code, started from r²SCAN+rVV10's, with searches for lower electronic states (48 atoms): 31 s on one H100.", "r²SCAN+rVV10 relaxation of the solid metal in our DFT code (2 atoms): 17 s on 8 vCPUs (AMD EPYC)."]}